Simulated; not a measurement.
{"material": "amorphous SiO₂/largely crystalline HfO₂ with an oxide layer of 75% Cs and 25% Pb", "family": "dipole layers between amorphous silica and largely crystalline hafnia", "design": {"dopant": "Cs", "codopant": "Pb", "share": 25}, "added_cations_1e14_per_cm2": {"Cs": 5.44, "Pb": 1.81}, "method": "Learned potentials made this structure. NEP89 quenched the two films, and PET-MAD relaxed them, and then, with every mass set to 25 u, melted the middle of the stack at 5000 K, held it at 3200 K for 4.5 ps, cooled it to 1400 K in 9 ps and then to 100 K, and relaxed it. r²SCAN at 500 eV (PAW, Γ point, dipole correction) then relaxed it for up to 12 steps, towards 0.12 eV/Å. Atoms tagged 0 stayed where the potentials put them, and those tagged 2 moved as one body. The undoped stacks' and crystalline oxides' values were calculated beforehand in the DFT code, with the same PAW files. A threshold shift is the vacuum step of a blank, which is the same stack with a layer of HfO₂, less this stack's.", "check_against_measurements": "This method missed its check: for six elements, differences between mean shifts were 0.32 V off, where 0.25 was allowed and predicting no change gives 0.44. That supports a large change's direction, and not its size. The other quantities are unchecked. No measured shift was compared for Cs. No measured shift was compared for Pb.", "limits": "There is no silicon channel, gate metal or fixed charge, and the layer was put at the interface by hand. The potentials have no explicit long-range electrostatics. PET-MAD's energies favour large dipoles more than r²SCAN's do, so it probably exaggerates differences between layers. The slab's free faces can set its gap. The melt's height is fixed by an assumed volume for each oxide, which the added thickness mostly repeats.", "note": "This is one small glass. Its step scatters from glass to glass by 0.6 to 1.2 V, depending on the layer, so only the mean of many is a prediction. A state's shares are as the DFT code divides it among the atoms, and another division would give other shares.", "zero_of_the_shifts": "The blank only adds HfO₂ to HfO₂, which should shift nothing, yet its vacuum step lies 0.26 ± 0.05 V from that of the stack with no layer, for an unknown cause. So the zero of these shifts is unsure by about that much, and those from the blank were mostly more negative than the measured ones.", "threshold_shift_of_all_cells_V": {"mean": -2.036, "standard_error": 0.105, "cells": 127, "mean_from_the_stack_with_no_layer": -1.767}, "r2SCAN": {"vacuum_step_hafnia_less_silica_eV": 0.164, "slab_gap_eV": 2.98, "highest_filled_state_shares": {"O": 0.69, "Si": 0.0, "Hf": 0.06, "Cs": 0.0, "Pb": 0.24}, "lowest_empty_state_shares": {"O": 0.55, "Si": 0.17, "Hf": 0.0, "Cs": 0.03, "Pb": 0.25}, "threshold_shift_V": -2.55, "largest_force_left_eV_per_angstrom": 0.064, "dopants": {"Cs": {"effective_coordination_number": 5.99, "oxygen_bond_angstrom": 3.172, "share_of_its_oxygens_on_Si": 0.67, "share_of_its_oxygens_on_Hf": 0.43}, "Pb": {"effective_coordination_number": 4.82, "oxygen_bond_angstrom": 2.462, "share_of_its_oxygens_on_Si": 0.3, "share_of_its_oxygens_on_Hf": 0.7}}, "Si_O_Si_bridges": 44, "oxygens_on_one_Si": 8, "O_O_bonds": 0}, "structure_from_the_learned_potentials": {"cell_angstrom": [10.5, 10.5, 30.0], "elements": "O Si Si Si O O O Si O O O Si Si O Si O Si Si Si O Si O O Si O O O Si Si O O O O O Si O O Si O O Si O O O O Si O O Si O O O O Si O Si O O O Si Si O O Si O O O O O O O O Hf O O Hf O O O O Hf O O Hf Hf O Hf O O O Hf O Hf O O O O O Hf O Hf O O O Hf O O Hf O O Hf Hf O O Hf O O O O Hf Hf O O O O Hf O Hf O O Hf O O O Hf O O O Hf O Hf O O Hf Cs Cs Cs Pb Cs Cs Pb Cs O O O O O", "tags": "1110001111100100011011100101100111000101100000110010101100000111001000012121221112122112221111122121211122121111212222112211112222121122222211211111111111111", "positions_angstrom": [[5.719, 1.329, 12.984], [6.369, 4.102, 10.16], [6.646, 6.973, 8.966], [1.159, 3.825, 5.828], [6.919, 7.622, 5.844], [6.469, 1.469, 6.065], [10.216, 4.177, 9.777], [0.715, 4.066, 11.095], [2.189, 4.584, 10.704], [7.142, 0.389, 10.892], [4.824, 6.673, 12.333], [8.874, 3.632, 6.154], [10.361, 4.846, 8.329], [5.627, 9.226, 12.277], [3.841, 4.795, 5.632], [1.033, 4.197, 7.415], [7.846, 0.888, 6.743], [8.006, 1.241, 9.813], [3.327, 9.934, 10.052], [4.77, 3.497, 5.233], [1.035, 3.778, 16.114], [9.65, 0.844, 9.954], [3.548, 6.475, 15.626], [8.081, 8.376, 6.728], [1.217, 0.791, 8.065], [0.704, 2.345, 16.774], [1.856, 8.238, 7.246], [5.005, 7.986, 11.438], [0.436, 0.034, 9.27], [8.982, 2.022, 6.447], [10.392, 9.069, 8.698], [10.436, 5.005, 12.236], [6.055, 7.726, 10.245], [0.618, 4.957, 17.12], [2.26, 1.358, 6.962], [3.602, 4.779, 7.231], [3.718, 9.927, 8.456], [5.722, 0.322, 11.805], [2.317, 4.683, 5.04], [7.427, 2.811, 9.99], [0.439, 5.4, 13.76], [7.567, 8.204, 8.287], [1.594, 2.268, 5.814], [10.159, 4.002, 5.202], [4.715, 6.122, 5.31], [6.066, 3.047, 6.116], [6.142, 4.392, 11.747], [4.364, 0.472, 10.776], [0.318, 7.854, 7.721], [0.245, 6.421, 8.495], [1.719, 10.24, 10.288], [8.157, 9.908, 6.187], [10.305, 6.759, 14.234], [4.162, 3.597, 8.174], [0.899, 2.598, 11.733], [5.719, 5.426, 12.997], [7.372, 3.883, 5.592], [3.384, 2.216, 7.775], [7.768, 0.681, 8.328], [3.17, 9.232, 7.079], [5.41, 7.195, 6.32], [4.734, 3.862, 9.72], [7.083, 5.475, 9.529], [3.263, 5.14, 14.778], [5.585, 6.609, 7.835], [2.811, 0.039, 6.186], [3.588, 8.487, 10.788], [9.612, 7.793, 6.601], [8.996, 4.578, 7.476], [4.389, 8.449, 6.388], [5.712, 3.369, 7.688], [2.099, 5.469, 13.673], [4.279, 0.006, 24.532], [2.256, 8.702, 20.971], [5.751, 0.007, 23.147], [3.088, 0.17, 20.87], [2.986, 8.764, 24.904], [8.271, 7.006, 22.952], [4.408, 1.779, 21.348], [9.461, 1.844, 20.019], [3.912, 7.181, 17.478], [8.275, 3.506, 22.953], [7.163, 1.761, 21.336], [4.279, 3.507, 24.534], [6.863, 5.26, 23.438], [1.971, 0.38, 19.195], [0.826, 5.318, 19.051], [5.746, 7.008, 23.144], [0.18, 1.756, 24.955], [0.18, 8.758, 24.957], [5.702, 1.695, 19.818], [0.16, 4.072, 14.739], [8.296, 3.54, 20.773], [6.831, 3.518, 19.368], [1.748, 5.272, 21.203], [3.026, 0.008, 22.946], [5.427, 8.756, 24.96], [4.357, 5.028, 20.836], [9.531, 3.506, 24.535], [0.066, 7.208, 18.774], [1.613, 5.261, 23.433], [1.849, 1.756, 21.357], [2.631, 6.333, 18.946], [7.248, 7.061, 19.104], [1.616, 1.759, 23.431], [0.495, 7.01, 23.142], [5.386, 8.552, 17.448], [6.866, 1.757, 23.44], [4.821, 7.431, 19.966], [9.587, 4.714, 19.868], [6.147, 8.822, 19.299], [0.946, 9.014, 18.795], [5.751, 3.508, 23.147], [7.192, 5.197, 21.326], [1.615, 8.759, 23.43], [0.5, 0.009, 23.141], [0.178, 5.258, 24.957], [5.424, 5.258, 24.96], [1.568, 3.362, 19.241], [3.087, 3.353, 20.684], [9.529, 7.008, 24.534], [8.277, 0.001, 22.954], [4.211, 2.744, 19.071], [2.422, 8.6, 17.497], [4.701, 10.322, 19.698], [8.454, 0.064, 20.779], [3.024, 3.509, 22.95], [9.534, 0.005, 24.533], [8.237, 5.26, 24.908], [8.24, 1.759, 24.909], [0.495, 1.64, 18.698], [2.984, 5.263, 24.903], [7.2, 0.152, 19.13], [10.391, 10.366, 17.811], [6.864, 8.758, 23.437], [3.019, 7.017, 22.948], [0.498, 3.51, 23.142], [2.987, 1.76, 24.903], [4.276, 7.009, 24.532], [5.428, 1.757, 24.96], [3.161, 6.764, 20.85], [7.142, 8.979, 21.217], [8.237, 8.757, 24.91], [5.941, 5.487, 19.603], [8.767, 7.486, 11.881], [7.957, 5.24, 16.407], [2.162, 8.507, 13.958], [8.992, 7.124, 20.672], [8.438, 2.613, 13.187], [8.393, 9.045, 16.229], [3.194, 2.969, 11.874], [3.734, 0.882, 16.658], [9.986, 9.459, 20.366], [5.171, 5.612, 17.825], [7.006, 5.875, 13.756], [2.638, 3.902, 15.671], [4.571, 4.643, 13.92]]}, "structure_after_r2SCAN": {"cell_angstrom": [10.5, 10.5, 30.0], "elements": "O Si Si Si O O O Si O O O Si Si O Si O Si Si Si O Si O O Si O O O Si Si O O O O O Si O O Si O O Si O O O O Si O O Si O O O O Si O Si O O O Si Si O O Si O O O O O O O O Hf O O Hf O O O O Hf O O Hf Hf O Hf O O O Hf O Hf O O O O O Hf O Hf O O O Hf O O Hf O O Hf Hf O O Hf O O O O Hf Hf O O O O Hf O Hf O O Hf O O O Hf O O O Hf O Hf O O Hf Cs Cs Cs Pb Cs Cs Pb Cs O O O O O", "tags": "1110001111100100011011100101100111000101100000110010101100000111001000012121221112122112221111122121211122121111212222112211112222121122222211211111111111111", "positions_angstrom": [[5.653, 1.487, 12.887], [6.435, 4.113, 10.11], [6.648, 6.992, 8.963], [1.159, 3.825, 5.828], [6.919, 7.622, 5.844], [6.469, 1.469, 6.065], [10.254, 4.164, 9.771], [0.912, 4.155, 10.961], [2.365, 4.43, 10.319], [7.148, 0.45, 10.884], [5.058, 6.735, 12.311], [8.874, 3.632, 6.154], [10.361, 4.846, 8.329], [5.646, 9.335, 12.267], [3.841, 4.795, 5.632], [1.033, 4.197, 7.415], [7.846, 0.888, 6.743], [8.032, 1.26, 9.798], [3.341, 9.942, 10.056], [4.77, 3.497, 5.233], [1.328, 4.223, 15.893], [9.671, 0.847, 9.953], [3.988, 6.829, 15.432], [8.081, 8.376, 6.728], [1.217, 0.791, 8.065], [0.936, 2.806, 16.526], [1.856, 8.238, 7.246], [5.083, 8.062, 11.436], [0.45, 0.029, 9.271], [8.982, 2.022, 6.447], [10.392, 9.069, 8.698], [10.877, 5.351, 11.981], [6.093, 7.813, 10.209], [0.919, 5.441, 16.85], [2.26, 1.358, 6.962], [3.602, 4.779, 7.231], [3.718, 9.927, 8.456], [5.716, 0.415, 11.767], [2.317, 4.683, 5.04], [7.502, 2.838, 9.925], [0.875, 5.786, 13.49], [7.567, 8.204, 8.287], [1.594, 2.268, 5.814], [10.159, 4.002, 5.202], [4.715, 6.122, 5.31], [6.066, 3.047, 6.116], [6.244, 4.39, 11.691], [4.356, 0.53, 10.739], [0.318, 7.854, 7.721], [0.245, 6.421, 8.495], [1.729, 10.236, 10.284], [8.157, 9.908, 6.187], [10.766, 7.174, 13.915], [4.162, 3.597, 8.174], [1.036, 2.788, 11.801], [6.016, 5.509, 12.906], [7.372, 3.883, 5.592], [3.384, 2.216, 7.775], [7.768, 0.681, 8.328], [3.17, 9.232, 7.079], [5.41, 7.195, 6.32], [4.808, 3.848, 9.708], [7.115, 5.505, 9.496], [3.636, 5.478, 14.649], [5.585, 6.609, 7.835], [2.811, 0.039, 6.186], [3.638, 8.514, 10.803], [9.612, 7.793, 6.601], [8.996, 4.578, 7.476], [4.389, 8.449, 6.388], [5.712, 3.369, 7.688], [2.538, 5.788, 13.459], [4.942, 0.492, 24.209], [2.916, 9.188, 20.603], [6.414, 0.493, 22.824], [3.744, 0.665, 20.548], [3.65, 9.25, 24.581], [8.934, 7.491, 22.63], [5.05, 2.285, 21.012], [10.085, 2.332, 19.723], [4.579, 7.622, 17.225], [8.938, 3.992, 22.631], [7.796, 2.245, 21.015], [4.942, 3.992, 24.212], [7.526, 5.745, 23.115], [2.663, 0.878, 18.87], [1.432, 5.78, 18.745], [6.409, 7.494, 22.822], [0.843, 2.242, 24.632], [0.843, 9.244, 24.634], [6.348, 2.179, 19.501], [0.51, 4.496, 14.479], [8.941, 4.016, 20.478], [7.499, 4.009, 19.04], [2.409, 5.734, 20.874], [3.689, 0.493, 22.623], [6.09, 9.241, 24.637], [5.01, 5.524, 20.521], [10.194, 3.992, 24.212], [0.738, 7.702, 18.484], [2.276, 5.747, 23.11], [2.492, 2.252, 21.018], [3.258, 6.755, 18.623], [7.896, 7.542, 18.787], [2.279, 2.244, 23.108], [1.158, 7.496, 22.819], [6.052, 9.006, 17.103], [7.529, 2.242, 23.117], [5.419, 7.912, 19.538], [10.252, 5.22, 19.666], [6.789, 9.322, 18.942], [1.666, 9.476, 18.553], [6.414, 3.994, 22.825], [7.837, 5.685, 21.0], [2.278, 9.245, 23.107], [1.163, 0.494, 22.818], [0.841, 5.744, 24.634], [6.088, 5.744, 24.638], [2.192, 3.827, 18.86], [3.721, 3.841, 20.333], [10.192, 7.493, 24.211], [8.94, 0.486, 22.631], [4.872, 3.248, 18.735], [3.103, 9.053, 17.19], [5.358, 10.803, 19.387], [9.088, 0.546, 20.474], [3.687, 3.995, 22.628], [10.197, 0.49, 24.211], [8.9, 5.745, 24.585], [8.903, 2.245, 24.586], [1.094, 2.066, 18.42], [3.647, 5.749, 24.581], [7.846, 0.642, 18.809], [11.101, 10.767, 17.512], [7.528, 9.243, 23.115], [3.682, 7.502, 22.625], [1.162, 3.995, 22.819], [3.65, 2.246, 24.58], [4.939, 7.495, 24.21], [6.091, 2.242, 24.637], [3.807, 7.225, 20.525], [7.782, 9.454, 20.879], [8.9, 9.242, 24.588], [6.597, 5.974, 19.304], [8.982, 7.749, 11.752], [8.219, 5.025, 16.178], [2.442, 9.047, 14.23], [9.624, 7.623, 20.366], [8.751, 2.856, 13.035], [9.316, 8.656, 16.208], [3.382, 3.137, 11.897], [4.389, 1.324, 16.345], [10.657, 9.996, 20.07], [5.838, 6.043, 17.502], [7.406, 5.917, 13.489], [2.941, 4.287, 15.533], [4.943, 4.79, 13.934]]}, "run_times": ["melt and quench of 2 cells with the learned potential PET-MAD, 64 runs (157 atoms): 2,016 to 4,639 s each on 4 vCPUs (AMD EPYC, Intel Xeon).", "r²SCAN relaxation, 127 runs (157 atoms): 111 to 1,214 s each on 16 vCPUs (AMD EPYC, Intel Xeon).", "HSE06 single point, 4 runs (157 atoms): 427 to 659 s each on 16 vCPUs (AMD EPYC)."]}